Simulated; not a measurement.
{"formula": "NaCaTaS4", "space_group": "P2_1/m", "property": "spin–orbit splittings at the band edges", "method": {"name": "r²SCAN with spin–orbit coupling", "program": "dft", "known_error": "In our tests on 11 semiconductors with no atom heavier than tellurium, r²SCAN's split-off energies were typically 5% under the measured ones (in Carrier and Wei, arXiv:cond-mat/0403409), while its gaps are usually too narrow, and its spin splittings have had only one test against measurement (Sakano et al., arXiv:1205.3005)."}, "notes": ["The bands, and so the gap, were made self-consistent with spin–orbit coupling, with no atom moved.", "The crystal has an inversion, which with time reversal keeps every level twofold, so no band's spins are split.", "Coordinates of k are in the reciprocal axes of the conventional cell.", "The remaining notes are on the crystal's structure and ground state.", "The gap in r²SCAN+rVV10 is typically 20 to 30% too narrow, by our tests."], "values": {"r²SCAN_gap_without_the_coupling_eV": 2.52, "r²SCAN_gap_with_the_coupling_eV": 2.52, "valence_top_at": "near k = (0.42, 0, 0.25)", "conduction_bottom_at": "Γ", "valence_spin_splitting_meV": 0, "valence_spin_splitting_coefficient_α_eV_Å": 0, "conduction_spin_splitting_meV": 0, "conduction_spin_splitting_coefficient_α_eV_Å": 0}, "structure": {"cell": {"a": 6.685, "b": 6.853, "c": 7.807, "beta": 106.71}, "sites": [["Na", "2e", 0.2469, 0.25, 0.0617], ["Ca", "2e", 0.2141, 0.25, 0.5523], ["Ta", "2e", 0.7601, 0.25, 0.6936], ["S", "2e", 0.5505, 0.25, 0.8737], ["S", "2e", 0.5664, 0.25, 0.4054], ["S", "4f", 0.0102, 0.0049, 0.2563]], "relaxed_in": "r²SCAN+rVV10", "starting_structure": "a calculated one from the Alexandria database"}, "ground_state": {"method": "r²SCAN+rVV10", "program": "dft", "energy_above_hull_meV_per_atom": 47, "magnetic_order": "none"}, "notes_on_the_results": {"notes": ["Without the coupling, neither edge is a threefold level that lies clear of the other bands, so no split-off energy is given."]}, "run_times": {"this_property": ["r²SCAN single point (14 atoms, 24 k-points): 15 s on 4 vCPUs (Intel Xeon).", "r²SCAN single point (14 atoms, 120 k-points): 11 s on 16 vCPUs (Intel Xeon).", "r²SCAN single point with band energies (14 atoms, 24 k-points, bands at 87 k-points): 15 s on 16 vCPUs (Intel Xeon).", "r²SCAN single point with band energies, 2 runs (14 atoms, 24 k-points): 26 s (bands at 11 k-points) and 28 s (bands at 27 k-points) on 4 vCPUs (Intel Xeon).", "r²SCAN+SOC single point with band energies (14 atoms, 24 k-points, with a search for the band edges over many further k-points): 15 s on 16 vCPUs (Intel Xeon).", "Together these used 16 vCPU-minutes."]}}